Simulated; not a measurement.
{"formula": "Sr2PtCuIn4", "space_group": "Amm2", "property": "plasma frequency and Fermi velocity", "method": {"name": "r²SCAN", "program": "The DFT code and BoltzTraP2 26.3.1", "known_error": "In our tests on 28 metals, its plasma frequencies missed the measured ones by 13% in the median and were mostly too high, most of all in the magnets Fe and FeSn, at 1.7 and 2.6 times the measured."}, "notes": ["BoltzTraP2 interpolated the bands from 1212 irreducible k-points. The sums over the Fermi surface are at 300 K, without spin–orbit coupling. The plasma frequency is Drude's, unscreened. All electrons are taken to have one mean free path λ, which isn't calculated. Correlations that make electrons heavier are left out."], "values": {"plasma_frequency_eV": 4.28, "rms_fermi_velocity_1e5_m_per_s": 6.59, "resistivity_times_mean_free_path_1e-16_ohm_m2": 19.0, "lowest_plasma_frequency_eV": 3.67, "highest_plasma_frequency_eV": 4.59, "resistivity_times_mean_free_path_along_best_axis_1e-16_ohm_m2": 17.0, "resistivity_times_mean_free_path_along_worst_axis_1e-16_ohm_m2": 23.1}, "structure": {"cell": {"a": 7.79, "b": 4.455, "c": 11.32}, "sites": [["Sr", "2a", 0, 0, 0], ["Sr", "2b", 0.5, 0, 0.1154], ["Pt", "2a", 0, 0, 0.2787], ["Cu", "2b", 0.5, 0, 0.8345], ["In", "4c", 0.1991, 0, 0.7148], ["In", "4c", 0.3079, 0, 0.4043]], "relaxed_in": "r²SCAN", "starting_structure": "a calculated one from the Open Quantum Materials Database"}, "ground_state": {"method": "r²SCAN", "program": "dft", "energy_above_hull_meV_per_atom": 44, "magnetic_order": "none"}, "notes_on_the_results": {"notes": ["The plasma frequency is 4.59 eV along a, 4.51 along b and 3.67 along c, with a root mean square of 4.28. On their own k-mesh, these sums have 0.40 states per eV and atom at the Fermi level.", "The resistivity times λ is 17.0 × 10⁻¹⁶ Ω m² along b, 18.0 along a and 23.1 along c, with a harmonic mean of 19.0."]}, "run_times": {"this_property": ["r²SCAN single point with band energies (8 atoms, 240 k-points, bands at 83 k-points): 36 s on 4 vCPUs (AMD EPYC).", "r²SCAN single point with band energies, 6 runs (8 atoms, 240 k-points): from 20 s (bands at 201 k-points) to 43 s (bands at 1,212 k-points) on 16 vCPUs (AMD EPYC), summing to 3.0 min.", "BoltzTraP2, band interpolation and Boltzmann transport, 4 runs (8 atoms, 6 bands): from 7 s (83 irreducible k-points) to 16 s (1,212 irreducible k-points) on 4 vCPUs (AMD EPYC), summing to 43 s.", "Together these used 53 vCPU-minutes."]}}